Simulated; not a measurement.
{"formula": "Mg16FeAl12", "space_group": "R3m", "property": "relaxed structure and formation energy", "method": {"name": "r²SCAN", "program": "dft", "known_error": "On magnetic metals in our tests, it missed measured formation enthalpies by 0.08 eV per atom and volumes by 2% on average. Its competing phases and elements may have used any of our builds. Put on one zero, their energies agreed within 0.13 meV per atom in nine of ten, but about one magnetic run in fifty ended in another state."}, "notes": ["A learned potential took the relaxation's first steps, and DFT finished it. No distortion of lower symmetry was looked for, except any that an order of spins or orbitals brings, so the crystal may be unstable against one.", "The hull is built from a list of measured and predicted phases of these elements, in the same method. Most of those were relaxed by a learned potential and then loosely by DFT, which in a few left the potential's cell as it was.", "In our tests the cohesive energies of 22 transition metals missed by 0.4 eV per atom on average, and a compound carries its elements' errors in proportion.", "The states at the Fermi level are averaged over about 0.1 eV.", "A label such as Mg1 counts that element's sites, in the structure's order.", "The formation energy is relative to hcp Mg, ferromagnetic bcc Fe and fcc Al.", "Our list of phases has no other structure of this formula, so none was compared.", "The relaxed crystal is itself among the listed phases, one from the Materials Project.", "r²SCAN puts the magnetic metals Cr, Fe and Co too low in energy beside many of their compounds, so one that has been made can seem unstable, most of all where that element is among its competing phases. In our tests, the formation energies of CoSb, Co₂P, Zr₂Co, HfCo₂, FeGe, FeSi and Cr₃Si lay about 0.1 to 0.2 eV per atom above measured ones, but those of Pt's alloys with Cr or Fe (CrPt₃, FePt, FePt₃ and Fe₃Pt) lay about as far below.", "r²SCAN can give a metal moments that are too large, or that the real one lacks, and can choose the wrong order."], "structure": {"cell": {"a": 14.536, "c": 9.186}, "sites": [["Mg", "3a", 0, 0, 0], ["Mg", "9b", 0.0939, 0.9061, 0.4971], ["Mg", "9b", 0.1176, 0.8824, 0.8944], ["Mg", "9b", 0.1992, 0.8008, 0.1275], ["Mg", "18c", 0.0402, 0.3588, 0.3721], ["Fe", "3a", 0, 0, 0.2846], ["Al", "9b", 0.2061, 0.7939, 0.6151], ["Al", "9b", 0.2703, 0.7297, 0.3852], ["Al", "18c", 0.0003, 0.1812, 0.1936]], "relaxed_in": "r²SCAN", "before_relaxation": {"source": "a calculated one from the Alexandria database", "space_group": "R3m", "cell": {"a": 14.628, "c": 9.198}, "sites": [["Mg", "3a", 0, 0, 0], ["Mg", "9b", 0.0917, 0.9083, 0.4933], ["Mg", "9b", 0.1172, 0.8828, 0.8925], ["Mg", "9b", 0.1989, 0.8011, 0.1264], ["Mg", "18c", 0.0411, 0.3586, 0.3714], ["Fe", "3a", 0, 0, 0.2838], ["Al", "9b", 0.2047, 0.7953, 0.6144], ["Al", "9b", 0.2703, 0.7297, 0.3857], ["Al", "18c", 0.0002, 0.1801, 0.1918]]}}, "values": {"formation_energy_eV_per_atom": 0.011, "energy_above_hull_meV_per_atom": 57, "cohesive_energy_eV_per_atom": 2.58, "band_gap_eV": 0.0, "states_at_fermi_level_per_eV_per_atom": 0.35, "unenhanced_sommerfeld_coefficient_mJ_per_K2_per_mol_of_atoms": 0.82, "density_g_per_cm3": 2.28, "volume_Å3_per_atom": 19.32, "magnetic_order": "ferromagnetic", "kind_of_order_is_decided_in_this_method": true, "net_moment_μB_per_formula_unit": 2.55, "dimensions_of_bonding": 3, "is_polar": true, "nearest_neighbours_Å": {"Mg–Fe": 2.61, "Al–Al": 2.62, "Mg–Al": 2.86, "Mg–Mg": 2.97}, "neighbours": {"Mg1": "1 Fe at 2.61 Å, 12 Al (3 at 3.03, 6 at 3.18 and 3 at 3.24 Å) and 3 Mg at 3.12 Å", "Mg2": "5 Al (2 at 2.91, 1 at 3.02 and 2 at 3.08 Å), 6 Mg (2 at 3.02, 2 at 3.17 and 2 at 3.30 Å) and 1 Fe at 3.07 Å", "Mg3": "6 Mg (4 at 2.97 to 3.12 and 2 at 3.49 Å) and 9 Al at 3.03 to 3.43 Å", "Mg4": "5 Al (1 at 2.97, 2 at 3.00 and 2 at 3.09 Å) and 7 Mg at 2.97 to 3.08 Å", "Mg5": "5 Al at 2.86 to 3.09 Å and 8 Mg at 3.01 to 3.49 Å", "Fe": "4 Mg (1 at 2.61 and 3 at 3.07 Å) and 6 Al at 2.76 Å", "Al1": "3 Al (1 at 2.66 and 2 at 2.77 Å) and 9 Mg at 2.90 to 3.40 Å [distorted icosahedron]", "Al2": "3 Al (1 at 2.66 and 2 at 2.75 Å) and 8 Mg at 2.91 to 3.06 Å", "Al3": "3 Al (1 at 2.62, 1 at 2.64 and 1 at 2.77 Å), 1 Fe at 2.76 Å and 8 Mg at 2.86 to 3.43 Å"}, "lowest_mixture_of_other_formulas": [{"formula": "Mg3Al2", "space_group": "P4_132", "share_of_atoms": 0.754, "formation_energy_eV_per_atom": -0.018, "structure_is_from": "OQMD"}, {"formula": "Fe4Al13", "space_group": "C2/m", "share_of_atoms": 0.147, "formation_energy_eV_per_atom": -0.221, "structure_is_from": "the Materials Project"}, {"formula": "Mg", "share_of_atoms": 0.099}], "energy_above_that_mixture_meV_per_atom": 57}, "run_times": {"relaxation_and_ground_state": ["The learned potential PET-OMat, first guess at the structure, which DFT may not use (29 atoms): 10 s on 4 vCPUs (Intel Xeon).", "r²SCAN single point (29 atoms, 3×3×3 k-mesh, spin-polarised): 55 s on 4 vCPUs (Intel Xeon).", "r²SCAN single point, 10 runs: from 12 s (29 atoms, 5×5×5 k-mesh, light settings) to 95 s (58 atoms, 108 k-points, spin-polarised) on 16 vCPUs, summing to 9.6 min.", "r²SCAN relaxation (29 atoms, 80 k-points, spin-polarised, 5 steps): 24 s on 16 vCPUs (AMD EPYC).", "r²SCAN single point (58 atoms, 108 k-points, spin-polarised): 7.6 min on 32 vCPUs (Intel Xeon).", "r²SCAN single point with band energies (29 atoms, 6×6×6 k-mesh, bands at 66 k-points, spin-polarised): 3.3 min on 16 vCPUs (Intel Xeon).", "Together these used 7.7 vCPU-hours."]}}